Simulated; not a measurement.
{"formula": "RbK2Au3P2", "space_group": "R-3m", "property": "electric field gradients and quadrupole couplings", "method": {"name": "r²SCAN+rVV10", "program": "dft", "known_error": "These runs use's own PAW data, which differ from the ground state's."}, "notes": ["The gradients are for atoms at rest. Vzz is the tensor's principal value of largest size. A coupling is the size of eQVzz/h, for the isotope's tabulated quadrupole moment Q (Stone, IAEA, INDC(NDS)-0833, 2021).", "Spin–orbit coupling is left out, which can move the gradients at and beside Au. In our tests it moved some heavy elements' by next to nothing, and Bi's in Bi₂Se₃ by over half.", "The remaining notes are on the crystal's structure and ground state.", "The gap in r²SCAN+rVV10 is typically 20 to 30% too narrow, by our tests.", "With spin–orbit coupling a gap in r²SCAN+rVV10 is usually too narrow, so it needn't be nearer the real one than the gap without."], "values": {"sites": {"Rb": {"Vzz_1e21_V_per_m2": -3.78, "asymmetry": 0.0, "isotope": "87Rb", "quadrupole_coupling_size_MHz": 12.2, "highest_NQR_line_MHz": 6.1}, "K": {"Vzz_1e21_V_per_m2": 0.23, "asymmetry": 0.0, "isotope": "39K", "quadrupole_coupling_size_MHz": 0.332, "highest_NQR_line_MHz": 0.166}, "Au": {"Vzz_1e21_V_per_m2": -52.8, "asymmetry": 0.09, "Vzz_axis": "towards a neighbouring P", "isotope": "197Au", "quadrupole_coupling_size_MHz": 699, "highest_NQR_line_MHz": 350}, "P": {"Vzz_1e21_V_per_m2": -1.0, "asymmetry": 0.0}}}, "structure": {"cell": {"a": 6.089, "c": 19.733}, "sites": [["Rb", "3a", 0, 0, 0], ["K", "6c", 0, 0, 0.4128], ["Au", "9d", 0.5, 0, 0.5], ["P", "6c", 0, 0, 0.2498]], "relaxed_in": "r²SCAN+rVV10", "starting_structure": "a calculated one, made by putting other elements into a structure from the Materials Project or the Crystallography Open Database and relaxing it with the learned potential PET-OMat"}, "ground_state": {"method": "r²SCAN+rVV10", "program": "dft", "energy_above_hull_meV_per_atom": 0, "magnetic_order": "none"}, "notes_on_the_results": {"notes": ["Among the atoms of Au, Vzz lies along 3 different directions.", "By Löwdin's projections in the DFT code, Au's d orbitals hold 9.72 electrons, and dxy + dx²−y² − (dxz + dyz)/2 − dz² is +0.19, with z along the axis of Vzz. These counts move charge from anions to cations, so they compare only between sites with like neighbours, and to about 0.03 electron. A positive imbalance makes Vzz more positive, but uneven p orbitals, which aren't counted, often outweigh it.", "The gradient at Au is less sure than the known error says. Those of linear gold(I) were 11 to 38% too small, and those of square-planar gold(III) up to 1.9 mm/s off, most of all where the measured one is near zero."]}, "run_times": {"this_property": ["r²SCAN+rVV10 single point with electric field gradients (8 atoms, 196 k-points): 36 s on 4 vCPUs (Intel Xeon).", "r²SCAN+rVV10 single point (8 atoms, 196 k-points): 22 s on 4 vCPUs (Intel Xeon).", "Together these used 3.9 vCPU-minutes."]}}